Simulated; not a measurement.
{"formula": "C12H14N4O5", "space_group": "P-1", "property": "refractive index and optical absorption", "method": {"name": "r²SCAN+rVV10 by independent particles, moved to HSE06's gap, without excitons, local fields, phonons or spin–orbit coupling", "program": "dft", "known_error": "In our tests on three crystals of molecules or rare-gas atoms the refractive index was 6 to 9% too high, partly because their relaxed cells are denser than the measured ones."}, "notes": ["Local fields, which are strong in a molecule or a molecular ion, would lower the index most along its bonds, and can halve the birefringence, though they hardly changed a carbonate's.", "The onsets rest on HSE06's gap, which is too narrow in such crystals, and leave out excitons, which lower a real edge and so take back much of that error, or reverse it. In our two tests, that gap lay 0.3 and 0.4 eV above the measured edge of absorption.", "Coordinates of k are in the reciprocal axes of the conventional cell."], "caution": "The crystal's structure or ground state is in some doubt; see the notes after the results.", "structure": {"cell": {"a": 6.549, "b": 6.966, "c": 14.863, "alpha": 96.85, "beta": 98.2, "gamma": 105.76}, "sites": [["C", "2i", 0.1216, 0.0998, 0.1382], ["C", "2i", 0.188, 0.0292, 0.2984], ["C", "2i", 0.1923, 0.1714, 0.2396], ["C", "2i", 0.198, 0.4917, 0.7235], ["C", "2i", 0.1992, 0.5972, 0.6515], ["C", "2i", 0.2618, 0.5948, 0.8158], ["C", "2i", 0.2629, 0.8099, 0.6662], ["C", "2i", 0.2705, 0.9259, 0.5919], ["C", "2i", 0.2889, 0.2836, 0.4216], ["C", "2i", 0.3015, 0.4248, 0.3622], ["C", "2i", 0.325, 0.8076, 0.832], ["C", "2i", 0.3249, 0.9125, 0.7588], ["H", "2i", 0.0903, 0.1884, 0.0147], ["H", "2i", 0.1478, 0.8694, 0.2711], ["H", "2i", 0.1501, 0.3283, 0.7104], ["H", "2i", 0.1477, 0.5162, 0.5814], ["H", "2i", 0.1957, 0.3388, 0.8732], ["H", "2i", 0.2071, 0.3884, 0.1076], ["H", "2i", 0.1973, 0.7427, 0.0897], ["H", "2i", 0.2223, 0.9249, 0.4621], ["H", "2i", 0.2883, 0.5617, 0.9525], ["H", "2i", 0.3229, 0.3263, 0.4959], ["H", "2i", 0.3509, 0.5855, 0.3891], ["H", "2i", 0.3725, 0.8905, 0.902], ["H", "2i", 0.3801, 0.1597, 0.7137], ["H", "2i", 0.4224, 0.7256, 0.1239], ["O", "2i", 0.0398, 0.914, 0.1094], ["O", "2i", 0.2101, 0.8235, 0.5072], ["O", "2i", 0.2931, 0.6614, 0.0775], ["O", "2i", 0.3321, 0.1153, 0.6062], ["O", "2i", 0.3841, 0.1164, 0.7763], ["N", "2i", 0.1474, 0.237, 0.0836], ["N", "2i", 0.2352, 0.086, 0.3894], ["N", "2i", 0.2533, 0.3694, 0.2711], ["N", "2i", 0.2639, 0.4902, 0.8864]], "relaxed_in": "r²SCAN+rVV10", "starting_structure": "a measured one from the Crystallography Open Database"}, "values": {"refractive_index_at_long_wavelengths": 1.78, "electronic_permittivity": 3.18, "refractive_index_at_589_nm": 1.85, "refractive_index_at_589_nm_by_polarisation": {"along a": 1.53, "at 47° from b": 1.88, "at 37° from c": 2.1}, "birefringence_at_long_wavelengths": 0.491, "birefringence_at_589_nm": 0.577, "abbe_number": 13, "onset_of_direct_absorption_at_1_per_μm_eV": 2.87, "onset_above_band_gap_eV": 0.05, "onset_of_direct_absorption_at_10_per_μm_eV": 4.19, "direct_absorption_at_589_nm_per_μm": 0, "efficiency_of_an_ideal_solar_cell_0.5_μm_thick_by_direct_absorption_percent": 3.2}, "ground_state": {"method": "r²SCAN+rVV10", "program": "dft", "energy_above_hull_meV_per_atom": 176, "magnetic_order": "none"}, "notes_on_the_results": {"notes": ["Every transition is moved up by 0.81 eV, which makes the least direct gap 2.83 eV, as in HSE06. That is also its band gap, to within 0.02 eV.", "The transition across r²SCAN+rVV10's least direct gap, at a point near k = (−0.04, 0.22, 0.29), is forbidden or nearly so: its Kane energy 2|p|²/m is under 0.01 eV. The first transition at that point whose mean Kane energy is 1 eV or more lies 1.44 eV higher.", "Some polarisation reaches 1 per μm at 2.85 eV, and each has done so by 3.50 eV. But they don't all reach it at once until 4.21 eV.", "Up to 10 eV, the mean ε₂, smoothed by 0.1 eV, has 9 peaks, of which the lowest in energy and the most prominent are 0.26 at 3.0 eV, 6.2 at 4.3 eV, 3.7 at 5.9 eV and 2.9 at 7.4 eV.", "Sunlight (AM1.5G) offers 3.0 mA/cm² above the band gap of 2.82 eV, of which a film 500 nm thick on a mirror, with no reflection at its front, absorbs 1.4. With only the radiative loss of a perfect absorber with that gap, a film's efficiency would be 3.2%.", "The remaining notes are on the crystal's structure and ground state.", "Its volume ends 6% smaller than in the measured structure from which it began. The calculation leaves out thermal and zero-point expansion.", "In our tests on crystals of molecules, so narrow a gap in r²SCAN+rVV10 was typically 25 to 40% narrower than HSE06's, which may itself be too narrow."]}, "run_times": {"this_property": ["HSE06 single point with band energies (70 atoms, 16 k-points, bands at 6 k-points): 1.8 min on 32 vCPUs (Intel Xeon).", "r²SCAN+rVV10 single point with independent-particle optics (70 atoms, 32 k-points, 16-point k-mesh for the optics, 272 bands, k·p interpolation between the k-points): 39 s on 16 vCPUs (AMD EPYC).", "r²SCAN+rVV10 single point with independent-particle optics (70 atoms, 32 k-points, 1 k-point for the optics, 89 empty bands): 56 s on 16 vCPUs (Intel Xeon).", "Together these used 82 vCPU-minutes."]}}